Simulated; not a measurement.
{"reaction": "[Fe(NO₃)(H₂O)₅]⁺ ⇌ [Fe(NO₃)(OH)(H₂O)₄] + H⁺", "what": "Loss of a proton from Fe(II) with 1 × nitrate, at a net charge of +1", "ligand": {"name": "nitrate", "as_a_neutral_molecule": "HNO₃", "SMILES_without_its_movable_protons,_and_with_its_donors_numbered": "[O-:1][N+]([O-:2])=[O:3]"}, "about": "An equilibrium in water at 25 °C and infinite dilution, of the sort that decides what wet etches, cleans and polishes dissolve and keep in solution. A complex here has one central atom, and is given in its lowest form found, with whatever number of bound waters that has. Ions and ligands are crossed to fill series, so many of these species would really precipitate, polymerise or react further, or form too slowly to be seen, and none of that is considered.", "series": ["Loss of a proton from M(II) with 1 × nitrate, at a net charge of +1", "Loss of a proton from Fe(II) with 1 × L, at a net charge of +1", "Loss of a proton from Fe(II) with n × nitrate, at a net charge of +2 − n", "Loss of a proton from Fe(II) with 1 × nitrate, at a net charge of q"], "method": {"solvent": "There are two models of the water, both inside a continuum. The fuller one gives each solute 12 explicit outer waters, beyond any that are bound to its centre. The other has no outer waters. The continuum has no hydrogen bonds, and hydrates small or highly charged ions too weakly, so without outer waters a reaction that neutralises charge is often too favourable by many powers of ten.", "structures": "The learned potential OrbMol-v2, with a cheap continuum and corrections from DFT, searched the number of bound waters, the donors, the protons' places, the shape and the conformation. The lowest forms were then relaxed in B3LYP-D4 by PySCF, in C-PCM water with SMD's radii, with def2-SVP on H to F, def2-TZVP on heavier atoms (less the main groups' f functions), and diffuse functions on N, chalcogens and halogens. They were ranked by their free energy in ωB97M-V, the main method, less 8 kJ/mol for each bound water, which is our estimate of its gain from outer waters. The lowest was given outer waters, as were any close second and any likely form with one or two more bound waters, which may last only among outer ones. The lowest of those was then taken, by that method and the potential's vibrations, or by DFT's own where those were in doubt. It's used in every method. The model with no outer waters uses the form from which that cluster was begun, which needn't be its own lowest. Except under its clusters, a species is described below as it is with no outer waters.", "outer_waters": "The learned potential searched about 250 arrangements of the outer waters on that form, and B3LYP-D4 relaxed the whole of the likeliest cluster in which the solute keeps its protons and ligands. Its vibrations are from one-sided differences of DFT's forces, less the potential's estimate of their anharmonic error. A solute X has the chemical potential of X(H₂O)₁₂, less that of (H₂O)₁₂ at a twelfth of the liquid's concentration. One minimum so stands for the liquid's many arrangements. Bound waters may come off as it relaxes, which leaves more than 12 outer ones, and those further ones are subtracted at water's own chemical potential. The solute's conformation isn't searched again among the waters, so it may keep an inner hydrogen bond that they would really open. A free ligand, or an ion with only water's ligands, usually has the mean of two or three independent searches. Any CCSD(T) value with outer waters is ωB97M-V's, plus what CCSD(T) changes in the reaction without them, in which each proton is for this counted as H₃O⁺ less H₂O. There is none if a species has another form among the waters.", "free_energies": "All methods share the terms for nuclear motion: a rigid rotor with B3LYP-D4's unscaled harmonic vibrations, from differences of its forces, with Grimme's free-rotor entropy for modes under about 100 cm⁻¹. Small imaginary wavenumbers, which waters' nearly free turns often give, count as real. The terms include the spin's multiplicity and the symmetry number, which for a complex and its clusters is that of its donors on the nearest ideal polyhedron, halved if it's chiral and its ligand isn't. A linear complex has the whole molecule's, if that is larger. Other forms, conformers and orbital degeneracy aren't counted. Solutes are at 1 mol/L, and water is the pure liquid.", "energies": "Final energies are single points by PySCF, in the def2-TZVPD basis with density fitting, in SMD's continuum of water at 25 °C, with SMD18's radii for Br and I and at least 2 Å for each metal. Elements past Kr have def2's scalar-relativistic core potentials, and there is no other relativity, no spin–orbit coupling and no counterpoise correction. The second continuum is C-PCM, with 1.2 times the van der Waals radii (1.32 Å for H, and at least 2.4 Å for metals) and no surface tensions. The values in a vacuum are on the same structures. There most ions with two or more negative charges don't bind their last electrons, which only the basis holds in. Open shells are unrestricted. Several fillings of the centre's open shell were tried where its levels lie close.", "water": "With outer waters, a water molecule's chemical potential is the step from (H₂O)₁₂ to (H₂O)₁₃, by the means of about 16 searches of each. Without them, it's that of one molecule in the continuum, at 55.34 mol/L.", "protons": "With outer waters, the proton's chemical potential is calculated, as the step from (H₂O)₁₂ to H⁺(H₂O)₁₂. Without them it isn't calculated: its hydration free energy is −1112.5 kJ/mol, which Tissandier and colleagues derived from measurements (as given by Kelly, Cramer and Truhlar, J. Phys. Chem. B 111, 408).", "properties": "Charges, spins and Wiberg's bond orders are of ωB97M-V's orbitals in SMD, in intrinsic atomic orbitals that are built on the free atoms' Hartree–Fock orbitals. The frontier levels are that calculation's too, where the lowest empty one is often a diffuse state, and the dipole is about the centre of mass.", "tests": "Of 464 species that were searched again with twice the starts, 13 came out over 14 kJ/mol lower with outer waters, which is 2.5 powers of ten in a constant, and 13 as much higher. The largest fall was 25 kJ/mol. Of 925 searches of outer waters on ions that had several, 1 ended over 25 kJ/mol above their middle one, or the lower of two. Such a stray is left out, but wouldn't be noticed in a complex with a ligand, which nearly always has only one. In 189 reactions with no outer waters, ωB97M-V/def2-QZVPPD was 2.9 kJ/mol from the main method on average (4.2% of their free energies' mean size). In 189 reactions with no outer waters, ωB97M-V by Psi4 was 0.9 kJ/mol from the main method on average (1.3% of their free energies' mean size).", "runs": "The runs below include those on rival forms, whose warnings needn't apply to the forms that are used."}, "results": [{"model": "with 12 outer waters", "equation": "[Fe(NO₃)(H₂O)₅]⁺ ⇌ [Fe(NO₃)(OH)(H₂O)₄] + H⁺", "known_error": "Against 183 pKa values of complexes and oxoacids that were measured, or follow from measured constants, ωB97M-V's values with 12 outer waters were 1.6 powers of ten off on average (26% of their mean size), with a mean error of −0.3. The other methods' average misses were: PBE0-D3(BJ) 2.2, r²SCAN-D4 2.6, CCSD(T) 2.1 (on 81). Between like-charged cases that differ only in the ion or the ligand, the 1548 changes were off by 55% of their measured mean size, and 90% of the 1221 of a power of ten or more had the right sign. Within one oxidation state, the 563 changes were off by 80% of their measured mean size, and 85% of the 362 of a power of ten or more had the right sign. The check of ωB97M-V, whose marks were 2 powers of ten, 50% and 85%, was missed. For the 50 with this case's charges, the mean error was −0.1, with a standard deviation of 2.5. Too few have this ion or this ligand to give an error for those.", "scatter": "Independent searches of one solute's outer waters scatter by about 6 kJ/mol, which here is a standard deviation of about 1.4 in the value.", "pKa": {"ωB97M-V": 5.8, "PBE0-D3(BJ)": 4.2, "r²SCAN-D4": 2.6}, "agreement": "The 3 methods agree in sign, and span 3.2, or 55% of ωB97M-V's value. They share the structures and the model of the water, whose errors aren't in that spread."}, {"model": "with no outer waters", "equation": "[Fe(NO₃)(H₂O)₅]⁺ ⇌ [Fe(NO₃)(OH)(H₂O)₄] + H⁺", "known_error": "Against 184 pKa values of complexes and oxoacids that were measured, or follow from measured constants, ωB97M-V's values with no outer waters were 3.7 powers of ten off on average (61% of their mean size), with a mean error of −1.6. The other methods' average misses were: PBE0-D3(BJ) 3.7, r²SCAN-D4 3.6, LC-ωPBE-D3(BJ) 3.8, CCSD(T) 4.3 (on 98). Between like-charged cases that differ only in the ion or the ligand, the 1583 changes were off by 91% of their measured mean size, and 87% of the 1256 of a power of ten or more had the right sign. Within one oxidation state, the 564 changes were off by 118% of their measured mean size, and 85% of the 363 of a power of ten or more had the right sign. The check of ωB97M-V, whose marks were 2 powers of ten, 50% and 85%, was missed. For the 50 with this case's charges, the mean error was −2.6, with a standard deviation of 3.1. Too few have this ion or this ligand to give an error for those.", "pKa": {"ωB97M-V": 7.5, "PBE0-D3(BJ)": 10.3, "r²SCAN-D4": 7.9, "LC-ωPBE-D3(BJ)": 10.4}, "agreement": "The 4 methods agree in sign, and span 2.9, or 39% of ωB97M-V's value. They share the structures and the model of the water, whose errors aren't in that spread.", "in_another_continuum": {"ωB97M-V in C-PCM": 7.4}}], "free_energy's_parts_kJ_per_mol": {"ωB97M-V energy in a vacuum": 987.2, "ωB97M-V SMD solvation": 220.6, "the protons' cited hydration": -1112.5, "B3LYP-D4 nuclear motion, with spin and symmetry": -52.2, "total with no outer waters": 43.1, "ωB97M-V change to the model with outer waters": -9.9, "total with 12 outer waters": 33.1}, "species": [{"species": "[Fe(NO₃)(H₂O)₅]⁺", "spin": "quintet", "spins_tried": ["quintet"], "ωB97M-V_⟨S²⟩": 6.006, "coordination_number": 6, "shape": "octahedral", "opposite_each_other": ["H₂O and H₂O", "H₂O and H₂O", "H₂O and O of NO₃"], "bonds_to_the_centre": [{"donor": "O of NO₃", "B3LYP-D4_lengths_Å": [2.176], "ωB97M-V_bond_orders": [0.16]}, {"donor": "H₂O", "B3LYP-D4_lengths_Å": [2.137, 2.146, 2.15, 2.151, 2.154], "ωB97M-V_bond_orders": [0.17, 0.17, 0.16, 0.16, 0.15]}], "ωB97M-V_charges_e": {"Fe": 1.44, "NO₃": -0.84, "H₂O, on average": 0.08}, "ωB97M-V_spin_on_the_centre": 3.79, "most_positive_proton": {"on": "O", "ωB97M-V_charge_e": 0.438, "B3LYP-D4_bond_length_Å": 0.971}, "ωB97M-V_levels_eV": {"highest filled": -8.914, "lowest empty": 0.409}, "ωB97M-V_dipole_D": 20.51, "ωB97M-V_SMD_solvation_energy_kJ_per_mol": -405.7, "B3LYP-D4_zero_point_energy_kJ_per_mol": 360.5, "symmetry_number": 4, "searched": {"relaxations by the learned potential": 528, "constitutions ranked by DFT": 32, "forms that DFT began to relax": 11}, "other_forms": [{"form": "[Fe(NO₃)(H₂O)₄]⁺", "spin": "quintet", "shape": "octahedral", "donors": {"O of NO₃": 2, "H₂O": 4}, "free_energy_above_it_with_no_outer_waters_kJ_per_mol": {"ωB97M-V": 6.5, "PBE0-D3(BJ)": 7.4, "r²SCAN-D4": 8.4, "LC-ωPBE-D3(BJ)": 4.4}}], "B3LYP-D4_harmonic_wavenumbers_cm⁻¹": "17 36 74 79 86 96 98 106 118 124 131 136 140 147 154 198 205 243 268 302 306 324 331 342 356 374 387 504 519 532 542 545 718 755 774 823 1103 1330 1444 1569 1573 1577 1579 1584 3496 3746 3749 3756 3756 3806 3822 3825 3831 3833", "B3LYP-D4_atoms_Å": "Fe 0.000 0.000 0.000; O -0.118 -1.053 1.901; N 0.725 -1.108 2.852; O 0.479 -1.828 3.825; O 1.779 -0.441 2.794; O 1.129 -1.694 -0.677; O -1.905 -0.897 -0.450; O 0.056 0.826 -1.984; O 1.778 1.084 0.537; O -1.073 1.653 0.826; H 1.033 -1.923 -1.616; H 0.992 -2.522 -0.188; H -2.217 -1.609 0.133; H -2.077 -1.203 -1.355; H 0.919 0.957 -2.409; H -0.521 0.449 -2.668; H 2.031 0.645 1.381; H 2.536 0.990 -0.061; H -0.708 2.541 0.678; H -2.016 1.712 0.602", "its_clusters_with_outer_waters": [{"hydrogen_bonds_given_to_the_outer_waters": 9, "hydrogen_bonds_taken_from_them": 5, "ωB97M-V_charge_on_them_e": 0.36, "B3LYP-D4_bonds_to_the_centre_Å": {"O of NO₃": [2.203], "H₂O": [2.114, 2.125, 2.175, 2.18, 2.188]}, "ωB97M-V_chemical_potential_less_that_with_no_outer_waters_kJ_per_mol": -4.8}], "the_first_cluster's_B3LYP-D4_atoms_Å": "Fe 0.000 0.000 0.000; O -0.667 -0.953 1.872; N -0.086 -0.981 3.002; O -0.561 -1.675 3.904; O 0.952 -0.308 3.179; O 1.297 -1.642 -0.370; O -1.635 -1.045 -0.981; O 0.577 0.938 -1.890; O 1.687 1.080 0.859; O -1.197 1.662 0.519; H 1.092 -2.258 -1.120; H 1.521 -2.233 0.402; H -2.457 -0.994 -0.446; H -1.790 -0.676 -1.883; H 1.527 0.746 -2.049; H 0.035 0.579 -2.635; H 1.822 0.661 1.730; H 2.477 0.898 0.309; H -0.964 2.453 -0.026; H -2.185 1.561 0.476; O -3.631 -4.015 0.708; H -4.479 -4.321 0.354; H -3.006 -4.054 -0.052; O -3.884 1.302 0.521; H -4.282 1.379 -0.359; H -3.882 0.337 0.719; O 3.087 -2.072 3.769; H 2.439 -1.340 3.748; H 3.936 -1.659 3.547; O -3.383 -1.312 1.171; H -3.574 -2.273 1.039; H -2.521 -1.282 1.632; O -0.150 3.515 -1.197; H -0.740 3.919 -1.851; H 0.188 2.695 -1.624; O -1.286 -0.157 -3.524; H -1.806 0.373 -4.147; H -0.897 -0.909 -4.047; O 5.663 -0.168 -2.516; H 6.287 -0.669 -1.966; H 5.636 -0.654 -3.355; O 0.742 -3.412 -2.364; H 1.344 -4.172 -2.379; H -0.124 -3.752 -2.030; O 3.176 0.205 -1.360; H 2.803 -0.659 -1.092; H 4.056 0.027 -1.765; O 1.867 -3.323 1.633; H 2.378 -2.928 2.380; H 2.408 -4.061 1.315; O -0.014 -2.213 -4.722; H -0.566 -2.841 -5.212; H 0.297 -2.709 -3.926; O -1.790 -3.774 -1.403; H -2.339 -3.896 -2.194; H -1.747 -2.794 -1.272"}, {"species": "[Fe(NO₃)(OH)(H₂O)₄]", "spin": "quintet", "spins_tried": ["quintet"], "ωB97M-V_⟨S²⟩": 6.006, "coordination_number": 6, "shape": "octahedral", "opposite_each_other": ["H₂O and H₂O", "H₂O and O of NO₃", "H₂O and OH"], "bonds_to_the_centre": [{"donor": "O of NO₃", "B3LYP-D4_lengths_Å": [2.262], "ωB97M-V_bond_orders": [0.12]}, {"donor": "OH", "B3LYP-D4_lengths_Å": [1.938], "ωB97M-V_bond_orders": [0.38]}, {"donor": "H₂O", "B3LYP-D4_lengths_Å": [2.194, 2.205, 2.22, 2.268], "ωB97M-V_bond_orders": [0.14, 0.14, 0.13, 0.12]}], "ωB97M-V_charges_e": {"Fe": 1.4, "NO₃": -0.86, "OH": -0.77, "H₂O, on average": 0.06}, "ωB97M-V_spin_on_the_centre": 3.76, "most_positive_proton": {"on": "O", "ωB97M-V_charge_e": 0.43, "B3LYP-D4_bond_length_Å": 0.971}, "ωB97M-V_levels_eV": {"highest filled": -8.285, "lowest empty": 0.559}, "ωB97M-V_dipole_D": 13.8, "ωB97M-V_SMD_solvation_energy_kJ_per_mol": -185.1, "B3LYP-D4_zero_point_energy_kJ_per_mol": 328.0, "symmetry_number": 1, "searched": {"relaxations by the learned potential": 176, "constitutions ranked by DFT": 14, "forms that DFT began to relax": 9}, "other_forms": [{"form": "[Fe(NO₃)(OH)(H₂O)₃]", "spin": "quintet", "shape": "octahedral", "donors": {"O of NO₃": 2, "OH": 1, "H₂O": 3}, "free_energy_above_it_with_no_outer_waters_kJ_per_mol": {"ωB97M-V": -9.9, "PBE0-D3(BJ)": -10.4, "r²SCAN-D4": -10.0, "LC-ωPBE-D3(BJ)": -14.5}}, {"form": "[Fe(NO₃)(OH)(H₂O)₂]", "spin": "quintet", "shape": "trigonal bipyramidal", "donors": {"O of NO₃": 2, "H₂O": 2, "OH": 1}, "free_energy_above_it_with_no_outer_waters_kJ_per_mol": {"ωB97M-V": -0.6, "PBE0-D3(BJ)": -5.9, "r²SCAN-D4": 0.0, "LC-ωPBE-D3(BJ)": -10.8}}], "B3LYP-D4_harmonic_wavenumbers_cm⁻¹": "35 39 53 73 81 92 100 119 130 136 138 144 153 161 171 198 207 215 258 268 304 336 345 351 433 480 486 508 516 581 592 712 744 780 833 1106 1337 1436 1577 1579 1580 1590 3498 3734 3759 3759 3805 3817 3820 3834 3836", "B3LYP-D4_atoms_Å": "Fe 0.000 0.000 0.000; O -2.078 -0.190 -0.872; N -2.405 -0.696 -1.982; O -3.581 -1.026 -2.183; O -1.534 -0.855 -2.873; O -0.660 -0.787 1.643; O 2.089 0.403 0.577; O 0.655 -1.942 -0.970; O 0.558 0.696 -2.005; O -0.410 2.147 0.393; H -0.110 0.243 -2.568; H 0.016 -0.916 2.324; H 2.215 0.892 1.406; H 2.661 -0.377 0.652; H 0.436 -2.700 -0.404; H 0.131 -2.077 -1.778; H 0.416 1.646 -2.137; H -0.111 2.478 1.255; H -1.349 2.386 0.343", "forms_compared_with_outer_waters": {"about": "Each is from its own search, and as DFT left it. Their free energies are by ωB97M-V and the learned potential's vibrations, and are unsure by about 10 kJ/mol. ", "forms": [{"form": "[Fe(NO₃)(OH)(H₂O)₄]", "spin": "quintet", "shape": "octahedral", "donors": {"O of NO₃": 1, "OH": 1, "H₂O": 4}, "free_energy_kJ_per_mol": 0}, {"form": "[Fe(NO₃)(OH)(H₂O)₃]", "spin": "quintet", "shape": "octahedral", "donors": {"O of NO₃": 2, "OH": 1, "H₂O": 3}, "free_energy_kJ_per_mol": 4}]}, "its_clusters_with_outer_waters": [{"hydrogen_bonds_given_to_the_outer_waters": 8, "hydrogen_bonds_taken_from_them": 7, "ωB97M-V_charge_on_them_e": 0.04, "B3LYP-D4_bonds_to_the_centre_Å": {"O of NO₃": [2.327], "OH": [2.004], "H₂O": [2.152, 2.162, 2.213, 2.251]}, "ωB97M-V_chemical_potential_less_that_with_no_outer_waters_kJ_per_mol": -21.8}], "the_first_cluster's_B3LYP-D4_atoms_Å": "Fe 0.000 0.000 0.000; O -1.743 -0.157 -1.535; N -1.806 -0.705 -2.672; O -2.845 -0.613 -3.335; O -0.818 -1.337 -3.119; O -0.973 -1.350 1.117; O 1.757 0.102 1.341; O 1.131 -1.546 -1.183; O 0.801 1.432 -1.393; O -0.836 1.745 0.964; H 1.028 1.082 -2.293; H -0.703 -1.263 2.045; H 1.993 0.996 1.682; H 2.549 -0.196 0.836; H 0.940 -2.393 -0.704; H 0.574 -1.581 -1.990; H 0.183 2.198 -1.552; H -0.523 1.851 1.892; H -1.817 1.777 1.025; O -3.265 2.231 -1.315; H -2.870 1.345 -1.452; H -3.449 2.246 -0.352; O 2.530 2.670 2.090; H 3.325 2.676 2.644; H 2.863 2.683 1.154; O 0.575 -0.677 3.683; H 1.106 -1.105 4.371; H 1.166 -0.593 2.900; O -3.573 -0.929 1.243; H -2.583 -1.124 1.198; H -3.905 -1.452 1.988; O -0.889 3.471 -1.883; H -0.736 4.203 -1.266; H -1.781 3.112 -1.642; O -2.606 2.624 3.894; H -1.633 2.533 3.796; H -2.751 3.558 4.109; O 1.306 0.492 -3.887; H 2.155 0.028 -3.957; H 0.635 -0.216 -3.883; O 3.271 2.326 -0.520; H 3.680 1.440 -0.490; H 2.365 2.118 -0.852; O 0.151 -3.586 0.310; H -0.336 -2.793 0.702; H 0.714 -3.921 1.024; O 0.123 2.053 3.545; H 0.300 1.103 3.742; H 0.959 2.398 3.172; O -3.576 1.788 1.429; H -3.337 2.093 2.336; H -3.650 0.800 1.469; O 3.628 -0.583 -0.546; H 2.852 -1.014 -0.973; H 4.296 -1.277 -0.448"}], "run_times": ["a search by a learned potential (OrbMol-v2, with a cheap continuum), with single points by B3LYP-D4 in C-PCM water in PySCF, 2 runs (3 to 20 atoms): 18 to 451 s each on 8 vCPUs (AMD EPYC).", "relaxation of the likeliest forms by B3LYP-D4 in C-PCM water, in PySCF, 3 runs (19 to 20 atoms): 579 to 4,869 s each on 8 vCPUs (AMD EPYC).", "a search by a learned potential (OrbMol-v2, with a cheap continuum), with single points and forces by B3LYP-D4 in C-PCM water in PySCF, 3 runs (19 to 23 atoms): 517 to 814 s each on 8 vCPUs (AMD EPYC).", "relaxation of the likeliest forms by B3LYP-D4 in C-PCM water, in PySCF (23 atoms): 209 s on 16 vCPUs (AMD EPYC).", "relaxation of the likeliest forms by B3LYP-D4 in C-PCM water, in PySCF (3 atoms): 17 s on 4 vCPUs (AMD EPYC).", "vibrations by B3LYP-D4 in C-PCM water, in PySCF (3 atoms): 5 s on 4 vCPUs (AMD EPYC).", "def2-TZVPD single points in PySCF, in four functionals in SMD water, and in ωB97M-V also in C-PCM and a vacuum, 10 runs (3 to 23 atoms): 11 to 1,115 s each on 4 vCPUs (AMD EPYC, Intel Xeon).", "vibrations by B3LYP-D4 in C-PCM water, in PySCF, 5 runs (13 to 20 atoms): 294 to 711 s each on 16 vCPUs (AMD EPYC, Intel Xeon).", "a search of outer waters by a learned potential (OrbMol-v2, with a cheap continuum), 3 runs (52 to 56 atoms): 1,043 to 1,229 s each on 32 vCPUs (AMD EPYC).", "relaxation with outer waters by B3LYP-D4 in C-PCM water, in PySCF (56 atoms): 1,108 s on 32 vCPUs (Intel Xeon).", "vibrations with outer waters by B3LYP-D4 in C-PCM water, in PySCF, 8 runs (55 to 56 atoms): 1,441 to 2,251 s each on 32 vCPUs (AMD EPYC, Intel Xeon).", "def2-TZVPD single points in PySCF, in three functionals in SMD water, 2 runs (55 to 56 atoms): 1,007 to 1,273 s each on 32 vCPUs (AMD EPYC, Intel Xeon).", "relaxation with outer waters by B3LYP-D4 in C-PCM water, in PySCF, 2 runs (52 to 55 atoms): 1,762 to 2,809 s each on 16 vCPUs (AMD EPYC).", "def2-TZVPD single points in PySCF, in three functionals in SMD water (52 atoms): 1,542 s on 16 vCPUs (AMD EPYC)."]}